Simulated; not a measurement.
{"material": "amorphous Ti₀.₆Hf₀.₄O₂ on GaSb", "family": "amorphous insulators on silicon, germanium and other cubic channels", "design": {"channel": "GaSb", "host": "Ti", "guest": "Hf", "share": 0.4, "nitrogen": 0}, "what": "one periodic stack of amorphous Ti₀.₆Hf₀.₄O₂ and GaSb(001), with two interfaces", "formula": "Ga48Hf20Ti30O112Sb40", "method": "A stack is periodic, with two abrupt interfaces on GaSb(001), and has no native oxide, interlayer, hydrogen or fixed charge. Both of the channel's faces end in Ga. The insulator has just enough extra anions to take the electrons of the faces' cut bonds. The insulator was melted and quenched between the faces by the learned potential PET-MAD, with every mass set to 25 u, under restraints that keep the channel whole, its back bonds free of anions, the anions apart and the film unpolarised. Then r²SCAN relaxed it for up to about eight steps at one k-point, with the channel's inner planes held, and lined up the two sides by the potentials at their atoms. The insulator's edges are medians over 6 cells of the glass alone, which PET-MAD quenched and r²SCAN relaxed. They are from PBE0 with 1/ε∞ of exact exchange, in one snapshot of PET-MAD's zero-point and 300 K vibrations. The channel's edges are HSE06's at r²SCAN's lattice, with the valence edge raised as spin–orbit coupling raises r²SCAN's. The code is our DFT code, but for the channel's lattice and spin–orbit shift and the glass's ε∞, which are VASP's.", "check_against_measurements": {"summary": "This method failed its check, against internal photoemission from one group on 12 channels and photoemission from seven groups on silicon. Between channels, a change in the insulator's conduction edge over the channel's valence edge was 0.68 eV off (root mean square), where 0.5 was allowed and predicting no change gives 0.70. A change of insulator was 0.69 eV off for electrons, against 0.64, and 0.87 for holes, against 0.92. Without silica, both were about twice as far off as predicting no change. Against internal photoemission, the conduction edges of insulators other than silica lay 0.5 eV too low on silicon, on average, and 0.5 eV too high on germanium. Barriers for holes were 0.7 eV too high on average, and Al₂O₃'s and HfO₂'s on silicon 0.9 to 2.3 eV too high. Nine of the alloy channels weren't compared, SiGe among them. The channel's gap, which the barrier for electrons subtracts, is unchecked, as are the density, the permittivity and the bonds.", "properties": {}}, "caveats": ["The potential feels no long-range field, and it sets where the ions near the interface end up, and so the interface's dipole. Melting eight pairs again in r²SCAN moved their mean barriers by up to 0.7 eV, and the standard errors leave that out.", "A stack has a gap if r²SCAN gives it over 0.3 eV at its one k-point. The others are averaged in, and the mean is unsound if they are the majority.", "By our own rule, a cell is partly crystallised if its cations' strongest Bragg peak is over half a perfect crystal's. Glassy ones have 0.15 to 0.4 of it, and some lie between.", "The hybrid's gaps of these glasses can miss those of real films by about 2 eV either way. Silica's is 9.9 eV against a measured 8.9 (Afanas'ev and Stesmans, 2000)."], "this_stack": {"electron_barrier_ev": 0.965, "hole_barrier_ev": 3.433, "r2scan_gap_at_one_k_point_ev": 0.932}, "mean_of_all_stacks": {"electron_barrier_ev": 0.994, "hole_barrier_ev": 3.404, "percent_with_a_gap": 100.0}, "partly_crystallised": false, "strongest_bragg_peak_of_the_cations": 0.195, "mean_atom_of_the_channel_faces": {"bonds_to_insulator_anions": 1.938, "bonds_to_insulator_cations": 0.062, "bonds_along_the_face": 0.0, "share_with_under_four_bonds": 0.062}, "largest_force_left_ev_angstrom": 0.118, "quench_ps": 13.8, "structure_from_learned_potential": {"lattice_angstrom": [[12.272, 0.0, 0.0], [0.0, 12.272, 0.0], [0.0, 0.0, 32.357]], "sites_fractional": [["Ga", 0.9675, 0.9618, 0.4715], ["Ga", 0.2818, 0.2777, 0.4753], ["Ga", 0.996, 0.4634, 0.4862], ["Ga", 0.2877, 0.7997, 0.4843], ["Ga", 0.4792, 0.9984, 0.4747], ["Ga", 0.7738, 0.2845, 0.4704], ["Ga", 0.4755, 0.4954, 0.4683], ["Ga", 0.7769, 0.7764, 0.4538], ["Sb", 0.1278, 0.3751, 0.43], ["Sb", 0.3739, 0.1318, 0.4257], ["Sb", 0.1312, 0.8737, 0.4306], ["Sb", 0.3649, 0.6419, 0.4287], ["Sb", 0.6245, 0.3838, 0.4257], ["Sb", 0.8755, 0.126, 0.4283], ["Sb", 0.6138, 0.8834, 0.4245], ["Sb", 0.8889, 0.6086, 0.4303], ["Ga", 0.0018, 0.2497, 0.3809], ["Ga", 0.2476, 0.001, 0.3806], ["Ga", 0.0061, 0.7479, 0.3819], ["Ga", 0.2493, 0.5053, 0.3813], ["Ga", 0.5029, 0.251, 0.3791], ["Ga", 0.7497, 0.0036, 0.3797], ["Ga", 0.4979, 0.7489, 0.3791], ["Ga", 0.7546, 0.5039, 0.3794], ["Sb", 0.125, 0.125, 0.3319], ["Sb", 0.375, 0.375, 0.3319], ["Sb", 0.125, 0.625, 0.3319], ["Sb", 0.375, 0.875, 0.3319], ["Sb", 0.625, 0.125, 0.3319], ["Sb", 0.875, 0.375, 0.3319], ["Sb", 0.625, 0.625, 0.3319], ["Sb", 0.875, 0.875, 0.3319], ["Ga", 0.0, 0.0, 0.2845], ["Ga", 0.25, 0.25, 0.2845], ["Ga", 0.0, 0.5, 0.2845], ["Ga", 0.25, 0.75, 0.2845], ["Ga", 0.5, 0.0, 0.2845], ["Ga", 0.75, 0.25, 0.2845], ["Ga", 0.5, 0.5, 0.2845], ["Ga", 0.75, 0.75, 0.2845], ["Sb", 0.125, 0.375, 0.237], ["Sb", 0.375, 0.125, 0.237], ["Sb", 0.125, 0.875, 0.237], ["Sb", 0.375, 0.625, 0.237], ["Sb", 0.625, 0.375, 0.237], ["Sb", 0.875, 0.125, 0.237], ["Sb", 0.625, 0.875, 0.237], ["Sb", 0.875, 0.625, 0.237], ["Ga", 0.0, 0.25, 0.1896], ["Ga", 0.25, 0.0, 0.1896], ["Ga", 0.0, 0.75, 0.1896], ["Ga", 0.25, 0.5, 0.1896], ["Ga", 0.5, 0.25, 0.1896], ["Ga", 0.75, 0.0, 0.1896], ["Ga", 0.5, 0.75, 0.1896], ["Ga", 0.75, 0.5, 0.1896], ["Sb", 0.125, 0.125, 0.1422], ["Sb", 0.375, 0.375, 0.1422], ["Sb", 0.125, 0.625, 0.1422], ["Sb", 0.375, 0.875, 0.1422], ["Sb", 0.625, 0.125, 0.1422], ["Sb", 0.875, 0.375, 0.1422], ["Sb", 0.625, 0.625, 0.1422], ["Sb", 0.875, 0.875, 0.1422], ["Ga", 0.9999, 0.0002, 0.0924], ["Ga", 0.2516, 0.2488, 0.0919], ["Ga", 0.9942, 0.5049, 0.094], ["Ga", 0.2505, 0.7501, 0.0938], ["Ga", 0.4951, 0.0011, 0.0943], ["Ga", 0.7601, 0.2434, 0.0956], ["Ga", 0.4966, 0.4984, 0.0943], ["Ga", 0.7543, 0.7486, 0.0928], ["Sb", 0.1232, 0.3877, 0.0448], ["Sb", 0.3718, 0.1184, 0.0432], ["Sb", 0.1276, 0.8731, 0.0455], ["Sb", 0.366, 0.6192, 0.0452], ["Sb", 0.6263, 0.3642, 0.0531], ["Sb", 0.8868, 0.1346, 0.0431], ["Sb", 0.6235, 0.8774, 0.0485], ["Sb", 0.8791, 0.6264, 0.0421], ["Ga", 0.9917, 0.2924, 0.9919], ["Ga", 0.2559, 0.9825, 0.9932], ["Ga", 0.0305, 0.7346, 0.9939], ["Ga", 0.2156, 0.5305, 0.9923], ["Ga", 0.5302, 0.2216, 0.0033], ["Ga", 0.7311, 0.0255, 0.0048], ["Ga", 0.5164, 0.7283, 0.0053], ["Ga", 0.7118, 0.5164, 0.0075], ["O", 0.5519, 0.0831, 0.5127], ["Ti", 0.1681, 0.7665, 0.7285], ["O", 0.857, 0.7928, 0.8813], ["Ti", 0.0139, 0.4462, 0.8318], ["O", 0.5801, 0.4827, 0.7982], ["O", 0.0774, 0.713, 0.8933], ["O", 0.2198, 0.4084, 0.7373], ["O", 0.7645, 0.1854, 0.8978], ["O", 0.0154, 0.2037, 0.5437], ["O", 0.0446, 0.9511, 0.8803], ["O", 0.5671, 0.6885, 0.7732], ["O", 0.598, 0.6642, 0.8778], ["O", 0.1586, 0.6453, 0.6047], ["O", 0.5, 0.4741, 0.6097], ["Ti", 0.4509, 0.0354, 0.8741], ["O", 0.5882, 0.5054, 0.6782], ["Ti", 0.1617, 0.0452, 0.8915], ["Hf", 0.4177, 0.7565, 0.7522], ["O", 0.0745, 0.3027, 0.9413], ["O", 0.1286, 0.3478, 0.8418], ["O", 0.6087, 0.0934, 0.7442], ["Hf", 0.5109, 0.6335, 0.639], ["O", 0.2114, 0.8727, 0.6163], ["O", 0.3814, 0.3841, 0.4908], ["Ti", 0.7905, 0.8692, 0.834], ["O", 0.7499, 0.7216, 0.8138], ["Ti", 0.5831, 0.5879, 0.9283], ["Ti", 0.9897, 0.0556, 0.5703], ["O", 0.0933, 0.8635, 0.7611], ["O", 0.6452, 0.7099, 0.6332], ["Ti", 0.9417, 0.6695, 0.8842], ["O", 0.089, 0.2961, 0.6939], ["O", 0.7278, 0.0897, 0.6721], ["O", 0.4881, 0.4909, 0.9157], ["O", 0.9216, 0.3677, 0.8737], ["O", 0.9591, 0.8231, 0.9591], ["Ti", 0.6796, 0.4025, 0.8295], ["Ti", 0.0709, 0.9105, 0.8152], ["Ti", 0.5709, 0.9899, 0.7897], ["O", 0.4395, 0.028, 0.8151], ["Hf", 0.8346, 0.6204, 0.7798], ["O", 0.4922, 0.1554, 0.9077], ["O", 0.9289, 0.9899, 0.711], ["O", 0.9301, 0.5899, 0.835], ["Hf", 0.0687, 0.2071, 0.8163], ["O", 0.4919, 0.3886, 0.7397], ["Hf", 0.7625, 0.1293, 0.8371], ["O", 0.3897, 0.8994, 0.496], ["O", 0.2338, 0.4843, 0.937], ["O", 0.4209, 0.0173, 0.6637], ["O", 0.1339, 0.644, 0.9689], ["O", 0.8859, 0.362, 0.4993], ["O", 0.7353, 0.2407, 0.5246], ["O", 0.0802, 0.5098, 0.783], ["O", 0.8574, 0.868, 0.4817], ["O", 0.7548, 0.872, 0.7209], ["O", 0.3392, 0.4336, 0.81], ["Hf", 0.8312, 0.4438, 0.9185], ["O", 0.2935, 0.0056, 0.7597], ["O", 0.1309, 0.3172, 0.6039], ["O", 0.4297, 0.7568, 0.819], ["O", 0.047, 0.4953, 0.5372], ["O", 0.1005, 0.1798, 0.8816], ["Ti", 0.9929, 0.1256, 0.7086], ["O", 0.8745, 0.3169, 0.956], ["O", 0.6989, 0.33, 0.6287], ["O", 0.9356, 0.1905, 0.6584], ["O", 0.8697, 0.1756, 0.739], ["Ti", 0.4633, 0.3686, 0.7993], ["Ti", 0.2938, 0.086, 0.8056], ["O", 0.9709, 0.9516, 0.6126], ["O", 0.3944, 0.5856, 0.7485], ["O", 0.4816, 0.2267, 0.7814], ["Ti", 0.2074, 0.2558, 0.7333], ["Hf", 0.6996, 0.7381, 0.691], ["O", 0.6216, 0.8735, 0.8287], ["O", 0.7453, 0.0067, 0.7927], ["O", 0.7227, 0.4726, 0.8733], ["Hf", 0.2904, 0.007, 0.6998], ["O", 0.6974, 0.4825, 0.9509], ["Ti", 0.5864, 0.7289, 0.8278], ["Ti", 0.1666, 0.3665, 0.9026], ["O", 0.6945, 0.3086, 0.7301], ["O", 0.0647, 0.8205, 0.6821], ["O", 0.9341, 0.7098, 0.7458], ["Ti", 0.1854, 0.615, 0.9053], ["Ti", 0.0938, 0.9299, 0.6408], ["Hf", 0.5554, 0.5463, 0.7395], ["O", 0.3041, 0.7187, 0.9064], ["O", 0.2957, 0.832, 0.7084], ["O", 0.612, 0.6191, 0.9919], ["O", 0.2809, 0.4636, 0.5713], ["O", 0.7591, 0.9701, 0.9524], ["O", 0.3643, 0.8944, 0.8779], ["Hf", 0.25, 0.5494, 0.7823], ["O", 0.7861, 0.9814, 0.8746], ["Ti", 0.8371, 0.3358, 0.7571], ["Ti", 0.0208, 0.3221, 0.6415], ["O", 0.3004, 0.1785, 0.7046], ["Ti", 0.257, 0.7462, 0.5897], ["O", 0.1504, 0.6168, 0.7181], ["O", 0.5103, 0.8976, 0.7549], ["Hf", 0.0744, 0.4706, 0.7163], ["Ti", 0.5765, 0.3861, 0.6466], ["Ti", 0.5619, 0.2461, 0.7332], ["Ti", 0.6069, 0.1806, 0.5465], ["Hf", 0.4283, 0.4265, 0.5521], ["O", 0.3359, 0.1855, 0.604], ["Hf", 0.7653, 0.0373, 0.7279], ["O", 0.968, 0.3262, 0.7934], ["O", 0.7399, 0.2716, 0.8092], ["O", 0.903, 0.3306, 0.6008], ["O", 0.6068, 0.0769, 0.8528], ["O", 0.4743, 0.3144, 0.9667], ["Ti", 0.3002, 0.7578, 0.8486], ["Ti", 0.9246, 0.8214, 0.7086], ["Hf", 0.4682, 0.1404, 0.6322], ["O", 0.9268, 0.1496, 0.8428], ["Ti", 0.4147, 0.8358, 0.9273], ["O", 0.0078, 0.9857, 0.5247], ["Ti", 0.8908, 0.269, 0.5498], ["O", 0.1993, 0.0312, 0.9439], ["O", 0.8457, 0.1297, 0.578], ["O", 0.2445, 0.6136, 0.8444], ["O", 0.3005, 0.3116, 0.8966], ["O", 0.1816, 0.836, 0.8359], ["Hf", 0.6532, 0.0654, 0.9181], ["O", 0.7234, 0.6142, 0.7302], ["O", 0.4995, 0.7223, 0.9467], ["O", 0.1399, 0.0481, 0.8182], ["O", 0.8532, 0.7484, 0.6705], ["O", 0.3898, 0.703, 0.6105], ["O", 0.2486, 0.7491, 0.5347], ["O", 0.2426, 0.2224, 0.5255], ["O", 0.5112, 0.286, 0.559], ["O", 0.5104, 0.5341, 0.5214], ["O", 0.0491, 0.4687, 0.6497], ["O", 0.6127, 0.1253, 0.6004], ["O", 0.2454, 0.2213, 0.7904], ["Hf", 0.7817, 0.1878, 0.6307], ["O", 0.7927, 0.4609, 0.7892], ["O", 0.9207, 0.8842, 0.8102], ["O", 0.0842, 0.1618, 0.7517], ["Hf", 0.9399, 0.2123, 0.9055], ["O", 0.629, 0.123, 0.9787], ["O", 0.5302, 0.9478, 0.9151], ["Hf", 0.9085, 0.9319, 0.9207], ["O", 0.1304, 0.077, 0.5934], ["O", 0.134, 0.0364, 0.6802], ["Ti", 0.205, 0.1983, 0.5773], ["O", 0.5156, 0.2575, 0.6719], ["O", 0.3018, 0.0862, 0.8661], ["O", 0.0912, 0.5022, 0.883], ["O", 0.9003, 0.5843, 0.9268], ["Hf", 0.4563, 0.3227, 0.9078], ["O", 0.5171, 0.6984, 0.6979], ["O", 0.5426, 0.3389, 0.8506], ["O", 0.3595, 0.8848, 0.9739], ["O", 0.9517, 0.0818, 0.939], ["O", 0.2592, 0.7218, 0.7745], ["Hf", 0.1325, 0.4954, 0.5877], ["O", 0.9152, 0.422, 0.7226]]}, "structure_after_r2scan": {"lattice_angstrom": [[12.272, 0.0, 0.0], [0.0, 12.272, 0.0], [0.0, 0.0, 32.357]], "sites_fractional": [["Ga", 0.9692, 0.9575, 0.4711], ["Ga", 0.2828, 0.267, 0.475], ["Ga", 0.9951, 0.4587, 0.4852], ["Ga", 0.291, 0.7904, 0.4831], ["Ga", 0.4796, 0.9891, 0.4741], ["Ga", 0.7732, 0.2775, 0.4703], ["Ga", 0.4788, 0.4842, 0.4699], ["Ga", 0.7774, 0.7725, 0.4554], ["Sb", 0.1305, 0.3706, 0.4308], ["Sb", 0.3755, 0.1248, 0.4254], ["Sb", 0.1329, 0.8695, 0.431], ["Sb", 0.3693, 0.6331, 0.43], ["Sb", 0.6262, 0.3791, 0.4258], ["Sb", 0.877, 0.1226, 0.4286], ["Sb", 0.6156, 0.878, 0.4246], ["Sb", 0.8885, 0.6058, 0.431], ["Ga", 0.0021, 0.2489, 0.3809], ["Ga", 0.2458, 0.9985, 0.3801], ["Ga", 0.0055, 0.7469, 0.382], ["Ga", 0.2486, 0.5033, 0.3814], ["Ga", 0.5016, 0.2487, 0.379], ["Ga", 0.7492, 0.0023, 0.3796], ["Ga", 0.4963, 0.7459, 0.379], ["Ga", 0.7537, 0.5027, 0.3792], ["Sb", 0.125, 0.125, 0.3319], ["Sb", 0.375, 0.375, 0.3319], ["Sb", 0.125, 0.625, 0.3319], ["Sb", 0.375, 0.875, 0.3319], ["Sb", 0.625, 0.125, 0.3319], ["Sb", 0.875, 0.375, 0.3319], ["Sb", 0.625, 0.625, 0.3319], ["Sb", 0.875, 0.875, 0.3319], ["Ga", 0.0, 0.0, 0.2845], ["Ga", 0.25, 0.25, 0.2845], ["Ga", 0.0, 0.5, 0.2845], ["Ga", 0.25, 0.75, 0.2845], ["Ga", 0.5, 0.0, 0.2845], ["Ga", 0.75, 0.25, 0.2845], ["Ga", 0.5, 0.5, 0.2845], ["Ga", 0.75, 0.75, 0.2845], ["Sb", 0.125, 0.375, 0.237], ["Sb", 0.375, 0.125, 0.237], ["Sb", 0.125, 0.875, 0.237], ["Sb", 0.375, 0.625, 0.237], ["Sb", 0.625, 0.375, 0.237], ["Sb", 0.875, 0.125, 0.237], ["Sb", 0.625, 0.875, 0.237], ["Sb", 0.875, 0.625, 0.237], ["Ga", 0.0, 0.25, 0.1896], ["Ga", 0.25, 0.0, 0.1896], ["Ga", 0.0, 0.75, 0.1896], ["Ga", 0.25, 0.5, 0.1896], ["Ga", 0.5, 0.25, 0.1896], ["Ga", 0.75, 0.0, 0.1896], ["Ga", 0.5, 0.75, 0.1896], ["Ga", 0.75, 0.5, 0.1896], ["Sb", 0.125, 0.125, 0.1422], ["Sb", 0.375, 0.375, 0.1422], ["Sb", 0.125, 0.625, 0.1422], ["Sb", 0.375, 0.875, 0.1422], ["Sb", 0.625, 0.125, 0.1422], ["Sb", 0.875, 0.375, 0.1422], ["Sb", 0.625, 0.625, 0.1422], ["Sb", 0.875, 0.875, 0.1422], ["Ga", 0.9996, 0.0011, 0.0928], ["Ga", 0.2503, 0.2503, 0.0923], ["Ga", 0.9935, 0.5058, 0.0942], ["Ga", 0.2492, 0.7516, 0.0941], ["Ga", 0.4931, 0.0026, 0.0948], ["Ga", 0.7587, 0.2458, 0.0959], ["Ga", 0.4946, 0.4998, 0.0944], ["Ga", 0.7531, 0.7502, 0.093], ["Sb", 0.1229, 0.3896, 0.0448], ["Sb", 0.37, 0.1207, 0.0436], ["Sb", 0.125, 0.8737, 0.0456], ["Sb", 0.3644, 0.6213, 0.0447], ["Sb", 0.6245, 0.3663, 0.053], ["Sb", 0.8852, 0.1362, 0.0431], ["Sb", 0.6216, 0.8799, 0.0486], ["Sb", 0.8766, 0.6262, 0.0421], ["Ga", 0.9873, 0.2932, 0.9936], ["Ga", 0.2523, 0.9866, 0.9947], ["Ga", 0.0244, 0.7366, 0.9946], ["Ga", 0.2123, 0.5343, 0.9929], ["Ga", 0.5261, 0.2261, 0.0042], ["Ga", 0.7281, 0.0286, 0.0059], ["Ga", 0.5147, 0.7318, 0.0059], ["Ga", 0.7078, 0.5195, 0.0078], ["O", 0.5485, 0.0786, 0.5128], ["Ti", 0.165, 0.7756, 0.7292], ["O", 0.8505, 0.7975, 0.8821], ["Ti", 0.0096, 0.4521, 0.8332], ["O", 0.5717, 0.4854, 0.7977], ["O", 0.0698, 0.7165, 0.8939], ["O", 0.2099, 0.4115, 0.7364], ["O", 0.7594, 0.1893, 0.8984], ["O", 0.0214, 0.1985, 0.5452], ["O", 0.0396, 0.9562, 0.8813], ["O", 0.563, 0.6897, 0.7735], ["O", 0.5961, 0.6668, 0.8779], ["O", 0.1575, 0.6349, 0.6043], ["O", 0.4991, 0.4708, 0.6097], ["Ti", 0.4467, 0.0409, 0.8754], ["O", 0.5875, 0.5057, 0.6781], ["Ti", 0.156, 0.0509, 0.8933], ["Hf", 0.4142, 0.7596, 0.7525], ["O", 0.0688, 0.3072, 0.9427], ["O", 0.1232, 0.3519, 0.8425], ["O", 0.6048, 0.0984, 0.7463], ["Hf", 0.5083, 0.6315, 0.6385], ["O", 0.2075, 0.8628, 0.614], ["O", 0.387, 0.3684, 0.4921], ["Ti", 0.7866, 0.8734, 0.8345], ["O", 0.7471, 0.7262, 0.813], ["Ti", 0.5786, 0.5919, 0.9288], ["Ti", 0.9881, 0.0483, 0.5702], ["O", 0.0935, 0.869, 0.763], ["O", 0.6405, 0.7098, 0.6317], ["Ti", 0.9344, 0.6735, 0.8844], ["O", 0.075, 0.2901, 0.6958], ["O", 0.7206, 0.0953, 0.6738], ["O", 0.4814, 0.4963, 0.9167], ["O", 0.9179, 0.3724, 0.8751], ["O", 0.9542, 0.8285, 0.9602], ["Ti", 0.6694, 0.4047, 0.8305], ["Ti", 0.0678, 0.9161, 0.8172], ["Ti", 0.5661, 0.995, 0.7911], ["O", 0.4348, 0.0358, 0.8163], ["Hf", 0.8302, 0.6254, 0.7785], ["O", 0.4875, 0.161, 0.908], ["O", 0.9244, 0.9962, 0.712], ["O", 0.9238, 0.5946, 0.8348], ["Hf", 0.0619, 0.2117, 0.8176], ["O", 0.4839, 0.3919, 0.7388], ["Hf", 0.7582, 0.1327, 0.838], ["O", 0.39, 0.8919, 0.4966], ["O", 0.2273, 0.4887, 0.9373], ["O", 0.4259, 0.0278, 0.6636], ["O", 0.1294, 0.6472, 0.969], ["O", 0.8872, 0.3538, 0.4988], ["O", 0.7314, 0.2377, 0.5249], ["O", 0.0754, 0.5134, 0.7845], ["O", 0.8545, 0.8704, 0.4815], ["O", 0.7461, 0.8773, 0.7181], ["O", 0.3302, 0.4377, 0.8089], ["Hf", 0.8253, 0.4473, 0.9197], ["O", 0.2901, 0.0113, 0.7607], ["O", 0.1293, 0.3103, 0.6058], ["O", 0.427, 0.7589, 0.8194], ["O", 0.047, 0.4857, 0.5368], ["O", 0.0952, 0.1861, 0.8828], ["Ti", 0.9823, 0.1368, 0.7108], ["O", 0.8696, 0.3209, 0.9571], ["O", 0.702, 0.3269, 0.6294], ["O", 0.9279, 0.1901, 0.6578], ["O", 0.8621, 0.1828, 0.7397], ["Ti", 0.4552, 0.3739, 0.7986], ["Ti", 0.2884, 0.0899, 0.8064], ["O", 0.9686, 0.9494, 0.6141], ["O", 0.3886, 0.5897, 0.7478], ["O", 0.4763, 0.2319, 0.7813], ["Ti", 0.1997, 0.2586, 0.7345], ["Hf", 0.6966, 0.7413, 0.6888], ["O", 0.6178, 0.877, 0.8296], ["O", 0.7419, 0.0095, 0.7934], ["O", 0.7164, 0.4719, 0.8742], ["Hf", 0.2953, 0.0143, 0.7002], ["O", 0.6902, 0.4839, 0.9512], ["Ti", 0.5825, 0.7322, 0.8279], ["Ti", 0.1594, 0.369, 0.9031], ["O", 0.6871, 0.3142, 0.7324], ["O", 0.0632, 0.8257, 0.6827], ["O", 0.9271, 0.7206, 0.7453], ["Ti", 0.1793, 0.6196, 0.9068], ["Ti", 0.0985, 0.9334, 0.6389], ["Hf", 0.55, 0.5493, 0.7388], ["O", 0.2986, 0.7219, 0.9068], ["O", 0.2949, 0.839, 0.7094], ["O", 0.6138, 0.6267, 0.991], ["O", 0.2793, 0.4517, 0.5708], ["O", 0.755, 0.9739, 0.9531], ["O", 0.3642, 0.8967, 0.8779], ["Hf", 0.2433, 0.5568, 0.7823], ["O", 0.7822, 0.9854, 0.8749], ["Ti", 0.8305, 0.3462, 0.7597], ["Ti", 0.0156, 0.319, 0.6415], ["O", 0.2973, 0.1856, 0.7069], ["Ti", 0.2539, 0.7363, 0.588], ["O", 0.1444, 0.6223, 0.7205], ["O", 0.5054, 0.9018, 0.7565], ["Hf", 0.0682, 0.4778, 0.7162], ["Ti", 0.5784, 0.3863, 0.6461], ["Ti", 0.5555, 0.2504, 0.733], ["Ti", 0.6067, 0.173, 0.5463], ["Hf", 0.4263, 0.4114, 0.553], ["O", 0.3266, 0.1799, 0.6061], ["Hf", 0.7598, 0.0392, 0.7285], ["O", 0.9591, 0.3306, 0.7948], ["O", 0.7356, 0.2767, 0.811], ["O", 0.9052, 0.3298, 0.5988], ["O", 0.6018, 0.0805, 0.8534], ["O", 0.4694, 0.318, 0.9671], ["Ti", 0.2971, 0.7609, 0.8493], ["Ti", 0.9218, 0.8271, 0.706], ["Hf", 0.4701, 0.1457, 0.6286], ["O", 0.9215, 0.1532, 0.8438], ["Ti", 0.4112, 0.8397, 0.9279], ["O", 0.0098, 0.9792, 0.5249], ["Ti", 0.8946, 0.2636, 0.5489], ["O", 0.1933, 0.0371, 0.9455], ["O", 0.8479, 0.1255, 0.5766], ["O", 0.2397, 0.6187, 0.8442], ["O", 0.2942, 0.3147, 0.898], ["O", 0.1791, 0.842, 0.8379], ["Hf", 0.6489, 0.0697, 0.9197], ["O", 0.7195, 0.6203, 0.7297], ["O", 0.4948, 0.7255, 0.9471], ["O", 0.1348, 0.0532, 0.8195], ["O", 0.8499, 0.7507, 0.6688], ["O", 0.3871, 0.6981, 0.6099], ["O", 0.2485, 0.7377, 0.5332], ["O", 0.2448, 0.2123, 0.5261], ["O", 0.5055, 0.2694, 0.5678], ["O", 0.5121, 0.518, 0.5237], ["O", 0.0468, 0.4648, 0.6507], ["O", 0.6212, 0.1168, 0.5996], ["O", 0.2396, 0.2254, 0.7914], ["Hf", 0.7756, 0.1815, 0.6291], ["O", 0.7812, 0.4677, 0.7902], ["O", 0.9179, 0.8897, 0.8114], ["O", 0.0767, 0.1647, 0.7541], ["Hf", 0.934, 0.2161, 0.9071], ["O", 0.6258, 0.1272, 0.9795], ["O", 0.5254, 0.954, 0.9168], ["Hf", 0.903, 0.9353, 0.9217], ["O", 0.1292, 0.0666, 0.5942], ["O", 0.144, 0.0335, 0.6791], ["Ti", 0.2001, 0.1911, 0.5772], ["O", 0.5128, 0.2606, 0.6702], ["O", 0.2961, 0.0884, 0.8675], ["O", 0.0866, 0.5065, 0.8833], ["O", 0.8931, 0.5887, 0.9271], ["Hf", 0.4493, 0.3286, 0.9088], ["O", 0.5143, 0.6982, 0.6975], ["O", 0.5328, 0.3443, 0.8509], ["O", 0.3528, 0.8882, 0.9738], ["O", 0.9481, 0.0855, 0.9399], ["O", 0.2568, 0.7285, 0.7751], ["Hf", 0.1313, 0.4858, 0.587], ["O", 0.9085, 0.4379, 0.7263]]}, "definitions": "The barrier for holes is the channel's valence edge less the insulator's, and that for electrons is the insulator's conduction edge less the channel's. By our own rule, the glass's valence edge passes over one filled level for every 20 anions, which in oxides usually puts it 0.2 to 0.7 eV under the highest, and with nitrogen can put it further. Its conduction edge passes over up to as many empty levels that are spread over fewer than ten atoms.", "run_times": ["r²SCAN and HSE06 on the channel's crystal in our DFT code (8 atoms): 64 s on 16 vCPUs (AMD EPYC).", "melt, quench and vibrations of the glass with PET-MAD, 6 runs (105 atoms): 894 to 1,101 s each on 4 vCPUs (Intel Xeon).", "r²SCAN relaxation of the glass in our DFT code, 6 runs (105 atoms): 194 to 494 s each on 16 vCPUs (AMD EPYC).", "levels of the glass in our DFT code, once with HSE06 and twice with dielectric-dependent PBE0, 6 runs (105 atoms): 345 to 821 s each on 16 vCPUs (AMD EPYC, Intel Xeon).", "melt and quench of the insulator on the channel with PET-MAD, 10 runs (250 atoms): 486 to 1,178 s each on 16 vCPUs (AMD EPYC, Intel Xeon).", "r²SCAN relaxation of the stack in our DFT code, 10 runs (250 atoms): 453 to 1,025 s each on 16 vCPUs (AMD EPYC, Intel Xeon)."]}